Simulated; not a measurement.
{"formula": "La2Zn2Al3", "space_group": "C2/m", "property": "Bader charges", "method": {"name": "r²SCAN, with Bader's analysis of the density", "program": "our DFT code", "known_error": "In our tests on over 100 crystals, our DFT code's and VASP's mean charges of an element differed by 0.01 e in the median, and by about 0.3 e at most, in perchlorates, where our DFT code's match a calculation with all the electrons."}, "notes": ["Sites are numbered by element in the order of the structure's list, and are given only where an element's atoms differ by 0.05 e or more.", "A Bader charge is not an oxidation state: in a salt it's usually smaller, and in an alloy it also counts how the atoms share the space.", "Our own script averages the atoms' charges, and gives any maximum of the density on a bond between two like atoms of a non-metal or metalloid to those atoms.", "Electrons between the atoms, as in an electride, count as an atom's unless the density has a maximum there."], "values": {"mean_charges_e": {"La": 1.25, "Zn": -0.99, "Al": -0.17}, "charges_of_unlike_sites_e": {"Al1": -0.45, "Al2": -0.03}, "mean_basin_volumes_Å3": {"La": 24.0, "Zn": 22.8, "Al": 20.1}}, "structure": {"cell": {"a": 10.955, "b": 4.472, "c": 6.853, "beta": 113.57}, "sites": [["La", "4i", 0.3437, 0, 0.2222], ["Zn", "4i", 0.3517, 0, 0.7302], ["Al", "2a", 0, 0, 0], ["Al", "4i", 0.0934, 0, 0.4214]], "relaxed_in": "r²SCAN", "starting_structure": "a calculated one from the Alexandria database"}, "ground_state": {"method": "r²SCAN", "program": "our DFT code", "energy_above_hull_meV_per_atom": 65, "magnetic_order": "none"}, "run_times": {"this_property": ["Our DFT code, r²SCAN single point with Bader charges (7 atoms, 576 k-points): 9 s on 16 vCPUs (AMD EPYC)."]}}